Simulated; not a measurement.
{"formula": "BiCu6O8", "space_group": "Fm-3m", "property": "magnetic ground state among collinear orders", "method": {"name": "r²SCAN", "program": "dft", "known_error": "On insulators without a U in our tests, it told rightly whether a magnet has a net moment or is an antiferromagnet in 124 of 135, missed measured ordered moments by 0.4 μB on average, and gave an order to 9 of 22 that really have none. Its competing phases and elements may have used one too. Put on one zero, their energies agreed within 0.13 meV per atom in nine of ten, but about one magnetic run in fifty ended in another state."}, "notes": ["The moments are spins alone, and a site's is that within a sphere whose radius is about 0.4 of its atom's shortest bond.", "The values with spin–orbit coupling rest on a further run, with no atom moved and the spins started along c. All the others leave it out.", "r²SCAN binds monovalent Cu in oxides too weakly against divalent Cu and the metal, by about 0.1 eV for each Cu atom in our test against measurement. So it makes Cu₂O unstable against CuO and Cu, though the real one is stable."], "caution": "Some of these results are doubtful; see the notes after them.", "structure": {"cell": {"a": 9.303}, "sites": [["Bi", "4a", 0, 0, 0], ["Cu", "24d", 0, 0.25, 0.25], ["O", "32f", 0.1447, 0.1447, 0.1447]], "relaxed_in": "r²SCAN", "starting_structure": "a calculated one, made by putting other elements into a structure from the Materials Project or the Crystallography Open Database and relaxing it with the learned potential PET-OMat"}, "values": {"magnetic_order": "antiferromagnetic", "kind_of_order_is_decided_in_this_method": true, "net_moment_μB_per_formula_unit": 0.0, "site_moments_μB": {"Bi": [0.11, -0.11], "Cu": [0.58, -0.58, 0.53, -0.53], "O": [0.15, -0.15]}, "with_spin_orbit": {"sizes_of_spin_moments_μB": {"Cu": 0.54, "O": 0.15}}, "without_it_on_the_same_k_points": {"sizes_of_spin_moments_μB": {"Cu": 0.54, "O": 0.15}}, "list_of_orders": [{"order": "the ground state's order (spins opposed in 2/3 of the Cu–Cu pairs at 3.30 Å, 1/3 at 4.66 Å and 1/3 at 5.71 Å)", "energy_meV_per_magnetic_atom": -56}, {"order": "spins opposed in 2/3 of the Cu–Cu pairs at 3.30 Å, 4/9 at 4.66 Å and 1/3 at 5.71 Å", "energy_meV_per_magnetic_atom": -53}, {"order": "spins opposed in 2/3 of the Cu–Cu pairs at 3.30 Å, 1/3 at 4.66 Å and 2/3 at 5.71 Å", "energy_meV_per_magnetic_atom": -53}, {"order": "spins opposed in half of the Cu–Cu pairs at 3.30 Å, all at 4.66 Å and half at 5.71 Å", "energy_meV_per_magnetic_atom": -52}, {"order": "parallel spins (0.7 μB on Cu)", "energy_meV_per_magnetic_atom": 0}]}, "ground_state": {"method": "r²SCAN", "program": "dft", "energy_above_hull_meV_per_atom": 67}, "notes_on_the_results": {"notes": ["By their coarse meshes of k-points, the list's energies can be several meV off.", "Spins are opposed in 2/3 of the Cu–Cu pairs at 3.29 Å and in 1/3 at 4.65 Å.", "This is the lowest state found from 11 collinear starts. The list's distances and energies, per Cu, are from rougher runs with fewer k-points, on the structure relaxed from parallel spins. With the two compared states relaxed and with the full k-points, this state lies 62 meV per Cu below parallel spins. The list leaves out further states, from −52 up.", "In its magnetic order, a distortion strains the crystal by up to 0.3% and shifts atoms by up to 0.02 Å, which is averaged out in the structure that is given.", "Without a U, the gap in r²SCAN of a compound with moments on an open d shell can be several times too narrow."]}}